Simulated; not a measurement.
{"formula": "V5Si3", "space_group": "I4/mcm", "property": "relaxed structure and ground state", "method": {"name": "PBEsol", "program": "dft", "in_general": "The crystal is relaxed with density functional theory in a plane-wave PAW code, using PBEsol, a GGA functional, with spin. DFT starts from a learned potential's guess (PET-MAD or PET-OMat) where that lies near the starting structure, and from the starting structure too where the guess goes far. A few collinear magnetic orders are tried wherever a moment survives, and the relaxation keeps the starting symmetry unless such an order lowers it. All this is at 0 K, for perfectly ordered crystals, without zero-point energy, spin–orbit coupling, a Hubbard U or long-range dispersion forces."}, "structure": {"cell": {"a": 9.308, "c": 4.678}, "sites": [["V", "4b", 0, 0.5, 0.25], ["V", "16k", 0.0748, 0.225, 0], ["Si", "4a", 0, 0, 0.25], ["Si", "8h", 0.166, 0.666, 0]], "relaxed_in": "PBEsol", "starting_structure": "a measured one from the Crystallography Open Database", "before_relaxation": {"space_group": "I4/mcm", "cell": {"a": 9.429, "c": 4.756}, "sites": [["V", "4b", 0, 0.5, 0.25], ["V", "16k", 0.074, 0.223, 0], ["Si", "4a", 0, 0, 0.25], ["Si", "8h", 0.17, 0.67, 0]]}}, "values": {"volume_Å3_per_atom": 12.66, "density_g_per_cm3": 5.56, "formation_energy_eV_per_atom": -0.642, "band_gap_eV": 0.0, "magnetic_order": "none"}, "measured": ["Measured at an unlisted temperature: a = 9.429 Å and c = 4.756 Å (Acta Chemica Scandinavica 9, 1107, 1955; COD 1539602). The relaxed volume is 4.2% smaller. In the measured cell, the relaxed fractional coordinates put every atom within 0.06 Å of its measured place."], "notes_on_the_results": {"notes": ["Relaxed V₅Si₃: space group I4/mcm, 16 atoms in the primitive cell, 12.66 Å³ per atom, 5.56 g/cm³", "Neighbours: V1 has 10 V (2 at 2.34 and 8 at 2.90 Å) and 4 Si at 2.48 Å. V2 has 6 Si at 2.46 to 2.69 Å and 9 V at 2.64 to 3.12 Å. Si1 has 2 Si at 2.34 Å and 8 V at 2.50 Å. Si2 has 10 V at 2.46 to 2.69 Å.", "Formation energy: −0.642 eV per atom, from bcc V (space group Im-3m) and Si (space group Fd-3m).", "Magnetism: no moments. No lower state came from starting with parallel or opposed spins.", "Band gap (PBEsol): none, so it is a metal. The density of states at the Fermi level, averaged over about 0.1 eV, is 0.63 per eV per atom."]}, "run_times": {"this_calculation": ["PBEsol single point, 16 runs: from 5 s (16 atoms, 45 k-points, spin-polarised) to 34 s (32 atoms, 80 k-points, spin-polarised, light settings) on 4 vCPUs, summing to 4.4 min.", "PBEsol relaxation (16 atoms, 180 k-points, 5 steps): 32 s on 4 vCPUs (Intel Xeon).", "PBEsol single point with band energies (16 atoms, 320 k-points, bands at 129 k-points): 8 s on 16 vCPUs (AMD EPYC).", "Together these used 22 vCPU-minutes."]}}